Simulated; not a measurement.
{"film": "amorphous In–Ga–Zn oxide (In:Ga:Zn = 2:1:2)", "defect": "one H in an oxygen vacancy", "method": "Plane-wave PAW DFT in VASP 6.6.1, with the potentials In_d, Ga_d_GW, Zn, O and H, at 450 eV, in a periodic amorphous cell of about 72 metal atoms, made self-consistent at the one k-point (¼, ¼, ¼). Each run begins with a rough one in PBEsol, which in a charged cell gives a BRMIX warning, as it starts from neutral atoms. Every run is a single point at a structure that r²SCAN relaxed in our DFT code, in a cell that a learned potential had quenched. A defect's structure is a minimum from a search about one site. It needn't be the lowest there, nor its charge the stable one. The cell has one defect for about 100 O, and a uniform background cancels any charge. Its O are matched to the perfect film's by the least movement, which also names any vacant site, and a distance from the defect is from the nearest of that site and its H. r²SCAN and LAK are meta-GGAs, and HSE06 is a screened hybrid. A quadrupole coupling, as NMR sees it, is C_Q = eQV_zz/h, where V_zz is the largest principal value in size of the electric field gradient at the nucleus, with the atoms at rest and no spin. η is that tensor's asymmetry, from 0 to 1, and near 1 the sign of C_Q means little. Q is 2.85783 for ²H, −25.58 for ¹⁷O, 772 for ¹¹⁵In, 107 for ⁷¹Ga and 122 for ⁶⁷Zn, in mb (Pyykkö, Mol. Phys. 116, 1328, 2018), the last good to 8%. The cores are frozen, so their polarisation is left out. The atoms described are any H, any hydroxyl's O, the nearest metal to any H on metal and, where electrons are trapped, the nearby metal or pair of metals whose spheres gain most s electrons in r²SCAN. Beside an H, those must also match the metals that hold the electrons in our DFT code. If that leaves no O or no metal, the most changed one is added, which is that within 4 Å whose 1s level the defect moves most, up or down. In, Ga and Zn count as bonded to O within 2.65, 2.35 and 2.5 Å, and to H within 2.45, 2.2 and 2.25, and H to O within 1.3.", "film's_making": "The film is modelled by 7 cubic, periodic and stoichiometric cells of 161 atoms, with no surface and no hydrogen of their own. A learned potential cooled each from a melt, at 10 K/ps from 1,900 to 700 K, at no pressure. 1 more of this film's cells was dropped for beginning to crystallise. r²SCAN relaxed the cells to zero pressure, though a cube keeps a shear stress of about 1 GPa, and aged them: it put a vacancy (neutral, and +2) or a proton at each O, or a hydride beside each metal atom, relaxed, undid that and relaxed again, and kept any form that was over 0.04 eV lower with no O–O or metal–metal bond. A wider search can still find lower ones. A sputtered or ALD film isn't made so, and its structure may differ.", "known_errors": "Against PySCF's r²SCAN with all electrons in 11 small molecules, the gradients at In, Ga and Zn were on average 10 to 12% too small with the usual potentials, and 2 to 4% with semicore ones, which free the next s and p shells. With either they were about 4% too small at O, and 3% too large at H. In four cells of amorphous InGaZnO₄, semicore potentials raised In's by 10%, Ga's by 9% and Zn's by 4%. No value here is corrected for that. In five defects' cells with the usual potentials, a cutoff of 600 eV or four k-points moved an element's in r²SCAN by under 1% on average. No larger cell was tried, and no second code has repeated a film.", "lab_check": "Against seven measured couplings of Zn, Ga and O in crystalline oxides and hydroxides, r²SCAN's median miss was 20%, which misses our bar of 15%, LAK's 20% and HSE06's 18%. r²SCAN's were 20 to 26% too small at three Ga, 43% at the one Zn, and up to 17% too large at three O. With semicore potentials, which we tried afterwards, its median miss was 18%. We found none at In or H, or in a film.", "series": "Quadrupole couplings: single H atoms in oxygen vacancies in amorphous In–Ga–Zn oxide (In:Ga:Zn = 2:1:2)", "cell": {"name": "cell 1, site 93", "atoms_with_no_defect": "In28 Ga14 Zn28 O91", "side_Å": 12.74, "film's_density_g/cm³": 6.03}, "charge": "+1", "hydrogen_is": "H on metal", "metals_about_the_vacant_site_in_the_perfect_film": "In3Zn", "atoms_within_4_Å_of_the_defect_or_described_below,_by_their_numbers_in_this_cell,_xyz_in_Å": "the vacant site: 0.00 0.41 -0.33; H 160: 0.00 0.00 0.00; Zn 66: -0.88 0.69 1.27; In 6: 1.82 -0.17 0.67; O 105: -1.62 1.10 -1.93; In 24: -0.28 -0.49 -2.53; O 121: -0.44 2.56 0.89; In 27: -0.59 2.79 -1.17; O 140: 1.21 -2.15 1.04; O 144: 1.19 0.94 -2.87; O 99: 2.42 1.91 0.32; O 159: -2.78 0.76 0.85; O 130: -1.08 -0.28 2.94; O 139: 2.95 -0.61 -0.96; O 158: 0.61 -2.30 -2.09; In 19: -3.08 -0.39 -0.82; O 96: 1.79 0.30 2.70; Ga 39: 1.03 -3.08 -0.51; Zn 67: 1.34 2.77 1.71; O 106: -2.12 -1.62 -2.26; O 145: -2.89 -2.01 0.57; Zn 42: -2.17 -1.72 2.27", "nuclei": [{"nucleus": "²H of atom 160", "is": "an H on metal", "neighbours_(and_how_many_O_each_metal_has)": "Zn at 1.69 Å (3 O), In at 1.95 Å (4 O); nearest O at 2.68 and 2.75 Å", "C_Q_MHz": {"r²SCAN": -0.038, "LAK": -0.039, "HSE06": -0.04}, "η": {"r²SCAN": 0.87, "LAK": 0.85, "HSE06": 0.87}}, {"nucleus": "¹⁷O of atom 105", "is": "the most changed O within 4 Å", "neighbours_(and_how_many_O_each_metal_has)": "Zn at 1.94 Å (3 O), In at 2.13 Å (4 O), In at 2.16 Å (5 O), In at 2.37 Å (5 O)", "from_the_defect_Å": 2.38, "in_the_perfect_film": "Zn at 1.89 Å (3 O), In at 2.15 Å (5 O), In at 2.19 Å (6 O), In at 2.29 Å (5 O)", "moved_from_there_Å": 0.25, "in_the_perfect_film_in_r²SCAN": {"C_Q_MHz": 1.32, "η": 1.0}, "C_Q_MHz": {"r²SCAN": 1.54, "LAK": 1.47, "HSE06": 1.59}, "η": {"r²SCAN": 0.85, "LAK": 0.77, "HSE06": 0.96}}, {"nucleus": "⁶⁷Zn of atom 66", "is": "the nearest metal to an H on metal", "neighbours": "O at 1.94, 1.95 and 1.96 Å; H at 1.69 Å; nearest metal In at 2.90 Å", "from_the_defect_Å": 1.69, "in_the_perfect_film": "O at 1.91, 1.96, 1.96 and 2.00 Å; nearest metal Zn at 2.93 Å", "moved_from_there_Å": 0.16, "in_the_perfect_film_in_r²SCAN": {"C_Q_MHz": -17.8, "η": 0.49}, "C_Q_MHz": {"r²SCAN": 16.3, "LAK": 16.3, "HSE06": 16.7}, "η": {"r²SCAN": 0.92, "LAK": 0.94, "HSE06": 0.92}}], "other_atoms_within_4_Å": {"columns": "the atom (and its neighbours), its distance from the defect in Å, C_Q in MHz in the perfect film in r²SCAN, the same here in r²SCAN, LAK and HSE06, and η here in r²SCAN", "rows": ["In 6 (4 O and 1 H, was 5 O) 1.95 144 269 263 284 0.59", "In 24 (5 O, was 6 O) 2.39 170 285 283 301 0.49", "O 121 (InZn2, was InZn3) 2.51 -1.45 -2.74 -2.62 -2.90 0.57", "In 27 (4 O, was 5 O) 2.59 160 235 233 250 0.90", "O 140 (InGaZn) 2.68 5.04 4.99 4.62 5.17 0.37", "O 144 (In2Zn) 2.85 -3.12 -2.97 -2.69 -3.23 0.32", "O 99 (InGaZn) 2.92 -3.54 -3.45 -3.27 -3.61 0.64", "O 159 (In2Zn) 3.01 -4.04 4.15 3.81 4.33 0.88", "O 130 (InZn3) 3.15 1.66 1.88 1.74 1.96 0.34", "O 139 (In2Zn) 3.16 4.66 4.76 4.39 5.02 0.51", "O 158 (InGaZn, was InGaZn2) 3.17 -3.96 -3.69 -3.43 -3.92 0.64", "In 19 (5 O) 3.22 -164 -187 -186 -198 0.99", "O 96 (In2Zn) 3.25 3.12 3.56 3.27 3.80 0.64", "Ga 39 (4 O) 3.28 -14.6 16.5 16.6 17.4 0.99", "Zn 67 (4 O) 3.40 32.7 37.9 38.8 38.4 0.36", "O 106 (In2Zn2) 3.49 3.50 3.71 3.44 3.89 0.12", "O 145 (In2Zn) 3.57 5.72 5.57 5.03 5.87 0.42", "Zn 42 (4 O) 3.58 -27.1 -26.5 -26.8 -27.5 0.67"]}, "run_times": ["r²SCAN ground state, with core levels and field gradients, in VASP, 2 runs (161 atoms): 555 to 991 s each on 16 vCPUs (AMD EPYC, Intel Xeon).", "LAK ground state, with core levels and field gradients, in VASP (161 atoms): 1,164 s on 16 vCPUs (AMD EPYC).", "HSE06 ground state, with core levels and field gradients, in VASP (161 atoms): 5,945 s on 16 vCPUs (AMD EPYC)."]}